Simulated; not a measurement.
{"formula": "C28H32ClCuN8S4", "space_group": "I-4", "property": "Bader charges", "method": {"name": "r²SCAN+rVV10, with Bader's analysis of the density", "program": "our DFT code", "known_error": "In our tests on over 100 crystals, our DFT code's and VASP's mean charges of an element differed by 0.01 e in the median, and by about 0.3 e at most, in perchlorates, where our DFT code's match a calculation with all the electrons."}, "notes": ["Sites are numbered by element in the order of the structure's list, and are given only where an element's atoms differ by 0.05 e or more.", "A Bader charge is not an oxidation state: in a salt it's usually smaller, and in an alloy it also counts how the atoms share the space.", "Our own script averages the atoms' charges, and gives any maximum of the density on a bond between two like atoms of a non-metal or metalloid to those atoms.", "The remaining notes are on the crystal's structure and ground state.", "r²SCAN+rVV10 puts Cu's and Ag's filled d levels too high, so such a compound's gap is typically 0.6 to 1.1 eV too narrow, and can close."], "structure": {"cell": {"a": 11.252, "c": 12.673}, "sites": [["N", "8g", 0.0558, 0.1465, 0.7885], ["N", "8g", 0.1337, 0.7414, 0.2421], ["H", "8g", 0.0134, 0.8908, 0.8292], ["H", "8g", 0.0481, 0.628, 0.4348], ["H", "8g", 0.0551, 0.6152, 0.9523], ["H", "8g", 0.0907, 0.6624, 0.2309], ["H", "8g", 0.1153, 0.9094, 0.6567], ["H", "8g", 0.1674, 0.8041, 0.4926], ["H", "8g", 0.1915, 0.7472, 0.3028], ["H", "8g", 0.1576, 0.3481, 0.7187], ["Cu", "2a", 0, 0, 0], ["C", "8g", 0.0278, 0.6736, 0.508], ["C", "8g", 0.0276, 0.2101, 0.6955], ["C", "8g", 0.0658, 0.8311, 0.6329], ["C", "8g", 0.0642, 0.3679, 0.5716], ["C", "8g", 0.094, 0.7718, 0.54], ["C", "8g", 0.1002, 0.8368, 0.1885], ["C", "8g", 0.0905, 0.3118, 0.6664], ["S", "8g", 0.0054, 0.1755, 0.0914], ["Cl", "2c", 0, 0.5, 0.25]], "relaxed_in": "r²SCAN+rVV10", "starting_structure": "a measured one from the Crystallography Open Database"}, "values": {"mean_charges_e": {"N": -1.32, "H": 0.22, "Cu": 0.48, "C": 0.16, "S": -0.15, "Cl": -0.75}, "charges_of_unlike_sites_e": {"H1": 0.46, "H2": 0.08, "H3": 0.08, "H4": 0.51, "H5": 0.06, "H6": 0.06, "H7": 0.45, "H8": 0.06, "C1": -0.04, "C2": 0.34, "C3": -0.03, "C4": -0.03, "C5": -0.03, "C6": 0.95, "C7": -0.06}, "mean_basin_volumes_Å3": {"N": 15.9, "H": 5.5, "Cu": 12.8, "C": 11.1, "S": 31.1, "Cl": 33.4}}, "ground_state": {"method": "r²SCAN+rVV10", "program": "our DFT code", "energy_above_hull_meV_per_atom": 162, "magnetic_order": "none"}, "notes_on_the_results": {"notes": ["The basins leave out 2% of the cell, where the density is under 0.001 electrons per bohr³.", "The remaining notes are on the crystal's structure and ground state.", "Its volume ends 5% smaller than in the measured structure from which it began. The calculation leaves out thermal and zero-point expansion."]}, "run_times": {"this_property": ["Our DFT code, r²SCAN+rVV10 single point with Bader charges (74 atoms, 4×4×4 k-mesh): 47 s on 16 vCPUs (Intel Xeon)."]}}